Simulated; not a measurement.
{"formula": "Mg14CoVO16", "space_group": "Pmmm", "property": "orbital make-up of the electronic states", "method": {"name": "r²SCAN+U (U = 2.3 eV on Co and 1 eV on V), with Löwdin's projections of the states", "program": "our DFT code", "known_error": "In our tests on eleven compounds of Cr to Ni, VASP's U, which acts on other orbitals than our DFT code's, gave the d states 1 to 9 points more of the valence edge, in one made the lowest empty state another band's, and moved the d states' centre up by up to 0.4 eV and the anion's p down by up to 0.6 in the five where those were compared, while another choice of orbitals often changes a share by 10 to 60% of itself."}, "notes": ["Our DFT code projects the states on free atoms' orbitals, made orthogonal by Löwdin's method, and our own script averages over energy, so counts and shares are approximate.", "A shell's centre is the mean energy of the middle 80% of its filled states, over all its element's atoms, and its marks are the means around their 10% and 90% points. Its count includes its share of the bonds, so a formally empty shell has one too.", "What a shell has below the lowest energy that is counted, as in the 2s bands of N, O and F, is left out, so its count can be short.", "Energies are from the valence-band top, and states are counted down to −12 eV. A shell may have gaps between its marks, so its centre is a mean and needn't be a level. Weight in a distant band can pull a mark far out, and the centre too.", "The U lowers the filled states of the shell that it acts on and raises the empty ones, so these figures depend on its size.", "The shares of the highest filled and the lowest empty state are means over any states that are degenerate with them. Those within 0.3 eV can differ, since a flatter band nearby can outweigh that state.", "The rest of the states lies in shells that aren't named, such as most elements' outer s, or in no orbital, as between the atoms. Most metals' empty p shells aren't projected on, so their neighbours' counts and shares take in part of that weight.", "The remaining notes are on the crystal's structure and ground state.", "In our tests on oxides, the gap in r²SCAN with a U missed measured ones by 0.5 eV on average, and was about as often too wide as too narrow.", "r²SCAN+U can choose the wrong magnetic order, or give one to a crystal that really has none."], "caution": "The crystal's structure or ground state is in some doubt; see the notes after the results.", "values": {"filled_shells": {"Co 3d": {"electrons_per_atom": 7.2, "centre_eV": -4.47, "lower_mark_eV": -7.3, "upper_mark_eV": -2.2}, "V 3d": {"electrons_per_atom": 3.6, "centre_eV": -1.16, "lower_mark_eV": -6.0, "upper_mark_eV": 0.0}, "O 2p": {"electrons_per_atom": 5.5, "centre_eV": -4.97, "lower_mark_eV": -6.9, "upper_mark_eV": -3.6}}, "shares_within_0.3_eV_of_the_valence_band_top_percent": {"V 3d": 85, "O 2p": 12, "Co 3d": 1, "the rest": 2}, "shares_within_0.3_eV_of_the_conduction_band_bottom_percent": {"Co 3d": 91, "O 2p": 5, "V 3d": 2, "the rest": 2}, "shares_of_the_highest_filled_state_percent": {"V 3d": 84, "O 2p": 13, "Co 3d": 2, "the rest": 2}, "shares_of_the_lowest_empty_state_percent": {"Co 3d": 93, "O 2p": 4, "the rest": 2}}, "structure": {"cell": {"a": 4.22, "b": 8.439, "c": 8.43}, "sites": [["Mg", "1a", 0, 0, 0], ["Mg", "1c", 0, 0, 0.5], ["Mg", "2o", 0.5, 0.2503, 0], ["Mg", "2p", 0.5, 0.2492, 0.5], ["Mg", "2s", 0.5, 0, 0.2498], ["Mg", "2t", 0.5, 0.5, 0.2487], ["Mg", "4u", 0, 0.2495, 0.2491], ["Co", "1e", 0, 0.5, 0], ["V", "1g", 0, 0.5, 0.5], ["O", "1b", 0.5, 0, 0], ["O", "1d", 0.5, 0, 0.5], ["O", "1f", 0.5, 0.5, 0], ["O", "1h", 0.5, 0.5, 0.5], ["O", "2m", 0, 0.2456, 0], ["O", "2n", 0, 0.2454, 0.5], ["O", "2q", 0, 0, 0.2499], ["O", "2r", 0, 0.5, 0.2478], ["O", "4v", 0.5, 0.2508, 0.25]], "relaxed_in": "r²SCAN+U (U = 2.3 eV on Co and 1 eV on V)", "starting_structure": "a calculated one from the Materials Project"}, "ground_state": {"method": "r²SCAN+U", "program": "our DFT code", "energy_above_hull_meV_per_atom": 36, "magnetic_order": "antiferromagnetic"}, "notes_on_the_results": {"notes": ["The remaining notes are on the crystal's structure and ground state.", "The lowest calculated mixture of competing phases rests on the fitted energy of Co, with which that metal's compounds are usually off by 0.1 eV for each of its atoms, and seldom by over 0.3. Alloys and other metal-rich compounds of Co are left out in r²SCAN+U, and one of them might lower the mixture.", "The electrons with a U may settle in several states, and this is the lowest that a search found in this cell."]}, "run_times": {"this_property": ["Our DFT code, r²SCAN+U single point with density of states (64 atoms, 3×3×3 k-mesh, 7×7×7 k-mesh for the density of states, spin-polarised): 10 min on 16 vCPUs (AMD EPYC)."]}}